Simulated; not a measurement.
{"formula": "BeI2", "space_group": "Ibam", "property": "point defect", "of": {"defect": "Be vacancy"}, "method": {"name": "r²SCAN+rVV10 supercell at one k-point, searched from several starting structures in PBEsol, corrected for its size, and set against HSE06's band edges", "program": "VASP 6.6.1, with our DFT code for the band edges and the permittivity, and pydefect 0.10.1 for the correction"}, "notes": ["Charges from +2 to −2 were calculated, in a supercell of 48 atoms whose images lie 12.0 Å apart. There, at one mean-value k-point, away from Γ, VASP relaxed 30 defect structures with PBEsol, and then, with r²SCAN+rVV10, the best at each charge that the defect held. A relaxation stops, often at its first step in the second functional, once it is predicted to gain under 4 meV more in the first or 8 meV in the second, and that gain is counted. One that runs out of steps may have up to 50 meV left. The size correction (after Kumagai and Oba) uses a static permittivity of 4.0 to 6.1 by axis.", "The remaining notes are on the crystal's structure and ground state.", "A real form can lie above another if it is made at high pressure or temperature. DFT can also misrank two forms, as r²SCAN puts rutile above anatase, and hcp Co above bcc.", "The gap of a halide in r²SCAN+rVV10 is typically 25 to 35% too narrow, by our tests.", "With spin–orbit coupling a gap in r²SCAN+rVV10 is usually too narrow, so it needn't be nearer the real one than the gap without."], "caution": "Some of these results are doubtful; see the notes after them.", "structure": {"cell": {"a": 5.985, "b": 11.329, "c": 6.01}, "sites": [["Be", "4a", 0, 0, 0.25], ["I", "8j", 0.224, 0.1186, 0]], "relaxed_in": "r²SCAN+rVV10", "starting_structure": "a measured one from the Crystallography Open Database"}, "values": {"host_band_gap_eV": 4.78, "stable_charges": [1, 0, -1, -2], "transition_levels": [{"charges": "+1/0", "above_valence_band_eV": 0.32, "below_conduction_band_eV": 4.46}, {"charges": "0/-1", "above_valence_band_eV": 1.22, "below_conduction_band_eV": 3.55}, {"charges": "-1/-2", "above_valence_band_eV": 2.3, "below_conduction_band_eV": 2.48}], "formation_energy_with_fermi_level_at_valence_band_top_eV": {"+2": 3.34, "+1": 2.92, "0": 3.24, "-1": 4.46, "-2": 6.76}, "formation_energy_with_fermi_level_in_mid_gap_eV": 1.99, "growth_for_these_energies": {"chemical_potentials_from_elements_at_0_K_eV": {"Be": 0.0}, "in_equilibrium_with": ["elemental Be"]}, "unpaired_electrons": {"+1": 1, "0": null, "-1": 1, "-2": 0}, "capture_of_a_carrier": {"charge_before": -1, "captures": "electron", "zero_phonon_line_eV": 2.48, "relaxation_energy_eV": 0.84, "mean_phonon_energy_meV": 25, "huang_rhys_factor": null, "classical_barrier_to_nonradiative_capture_eV": 0.79, "emission_peak_if_radiative_eV": 1.64, "emission_width_at_300_K_eV": 0.51}}, "ground_state": {"method": "r²SCAN+rVV10", "program": "our DFT code", "energy_above_hull_meV_per_atom": 13, "magnetic_order": "none"}, "notes_on_the_results": {"notes": ["Aligned by the mean electrostatic potential, HSE06's valence-band top lies 0.38 eV below r²SCAN+rVV10's, and its conduction-band bottom 0.19 eV above r²SCAN+rVV10's, whose gap is 4.21 eV with the supercell's settings. These values leave out spin–orbit coupling, which narrows the ground state's gap by 0.34 eV. Unless it is said below, a deep level stays put while those edges move, so its depth changes by that edge's shift.", "At a charge of −2, its 4 nearest I (at first 2.42 Å away) move about 0.2 Å outwards. At a charge of −1, with one unpaired electron and 88% of the atoms' spin on two I, its 4 nearest I (at first 2.42 Å away) move by up to 0.5 Å outwards and 0.4 Å inwards, and two I have formed a bond of 3.31 Å. At a charge of 0, its 4 nearest I (at first 2.42 Å away) move by up to 0.5 Å outwards and 0.6 Å inwards, and two I have formed a bond of 2.73 Å. At a charge of +1, with one unpaired electron and 82% of the atoms' spin on two I, one I atom nearby moves 3.4 Å, into the empty site, and then has 3 I at 2.87 to 3.30 Å.", "At a charge of +2 it or the atoms near it can rearrange, but the best such structure that was found misses being stable by 0.42 eV where it comes nearest: one I atom nearby moves 3.1 Å, into the empty site, and then has 3 I at 2.89 to 3.18 Å and 1 Be at 3.53 Å, and 5 atoms have between them formed 4 I–I bonds of 2.89 to 3.18 Å.", "By these energies the crystal can't form from I₂ at 1000 K and 1 bar (−1.06 eV for I), so the growth that needs the least of that gas is taken, whether or not it is the best.", "At a charge of −1 the defect can capture an electron from the conduction-band bottom, which frees 2.48 eV. The atoms then move, by 12.4 amu^½ Å in mass-weighted distance, and give 0.84 eV to phonons, so the emission peaks at 1.64 eV. Of that relaxation, 0.07 eV is the correction for the cell's size, mostly for the ions' polarisation beyond it. The motion and its forces are only those within the cell. By the forces that set off that motion, the phonons' mean energy is 25 meV, and so the Huang–Rhys factor is 34. That makes the band 0.34 eV wide at half its height in the cold, and 0.51 eV at 300 K. The two states' parabolas cross 0.79 eV up, which is the classical barrier to capture without light. Any error in HSE06's gap passes into these energies. Stiff modes rule the phonons' mean energy, and far softer ones the atoms' motion, so that Huang–Rhys factor can't be trusted. In our tests in GaN, this method's emission peaks were 0.15 to 0.9 eV too low.", "At a charge of +2 at least one starting structure didn't settle, or rearranged the whole cell, and is left out. At a charge of 0 or above, the vacancy's holes can bond the anions around it in many ways. So further starting structures brought those anions together, or moved one towards the empty site. The most promising new structures, if any, were also relaxed in r²SCAN+rVV10, and count where it finds them clearly lower. A still lower one isn't ruled out. The spin isn't settled, since with two unpaired electrons the charge of 0 lies only about 0.10 eV higher than with none.", "With the Fermi level less than 1.40 eV below the conduction-band bottom its energy is below zero, so it would form until it had pushed the Fermi level back.", "The size correction reaches 1.6 eV, so the energy at a charge of −2 is less sure. The level (+1/0) lies inside r²SCAN's own valence band, and would leave the gap if it moved with that edge to HSE06's. By this method, the last hole at a charge of +1 is bound hardly more deeply, if at all, than one that traps itself in the perfect crystal, which gains 0.20 eV with its self-interaction avoided. So it may belong or pass to the host, and that charge may not be stable. Each charge's spin was chosen at a k-point that splits degenerate levels, and in PBEsol unless another came close there, so a higher one may be the true one. At a charge of +1 it has in effect become I on Be's site beside a vacancy of I. No barrier to that change was calculated, so a plain vacancy may persist, with other levels. Only the nearest neighbours are listed, so longer bonds may be left out. HSE06 often makes so wide a gap too narrow, by a few tenths of an eV or, in the widest, by over 2 eV, so levels may lie further from one edge or both than is given, and one just inside the true gap may be missed. The edges' error also passes into the formation energies of charged states, and of those with a shallow or localised carrier.", "The remaining notes are on the crystal's structure and ground state.", "The crystal lies 13 meV per atom above another structure of this formula, a measured one (COD 1526855) in space group I4_1/acd."], "on_the_method": {"known_error": "This sort of defect wasn't checked systematically, but donors' levels deeper than 0.1 eV were 0.4 eV from measured ones on average, and anion vacancies' 0.6 eV; formation energies were 0.5 eV off for Schottky and Frenkel pairs, nearly all in halides, and a like calculation of neutral oxygen vacancies was 0.8 eV off."}}, "run_times": {"this_property": ["Our DFT code, r²SCAN single point, 2 runs (6 atoms): 6 s (48 k-points) and 10 s (200 k-points) on 4 vCPUs (AMD EPYC).", "Our DFT code, r²SCAN single point with band energies, 3 runs (6 atoms, 48 k-points): from 6 s (bands at 11 k-points) to 11 s (bands at 77 k-points) on 4 vCPUs (AMD EPYC), summing to 24 s.", "Our DFT code, HSE06 single point with band energies (6 atoms, 32 k-points, bands at 4 k-points): 47 s on 16 vCPUs (Intel Xeon).", "Our DFT code, r²SCAN single point with band energies (6 atoms, 5×5×5 k-mesh, bands at 4 k-points): 6 s on 4 vCPUs (Intel Xeon).", "Our DFT code, r²SCAN DFPT Γ-point phonons, permittivity and Born charges with their ground state (6 atoms, 48 k-points, further k-points of its own for the field's response): 17 s on 16 vCPUs (Intel Xeon).", "pydefect, finite-size charge corrections, 30 runs: 2 to 4 s each on 4 vCPUs, summing to 69 s.", "Its runs, timed or not, include those on the perfect crystal, and any on an element, but not those behind its hull of competing phases."]}}